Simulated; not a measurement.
{"formula": "La5Ni2Ag", "space_group": "I4/mcm", "property": "relaxed structure and formation energy", "method": {"name": "r²SCAN", "program": "dft", "known_error": "On alloys and other crystals with few anions or none in our tests, it missed measured formation enthalpies by 0.05 eV per atom and volumes by 1.5% on average. Its competing phases and elements may have used any of our builds. Put on one zero, their energies agreed within 0.13 meV per atom in nine of ten, but about one magnetic run in fifty ended in another state."}, "notes": ["A learned potential took the relaxation's first steps, and DFT finished it. No distortion of lower symmetry was looked for, except any that an order of spins or orbitals brings, so the crystal may be unstable against one.", "The hull is built from a list of measured and predicted phases of these elements, in the same method. Most of those were relaxed by a learned potential and then loosely by DFT, which in a few left the potential's cell as it was.", "In our tests the cohesive energies of 22 transition metals missed by 0.4 eV per atom on average, and a compound carries its elements' errors in proportion.", "The states at the Fermi level are averaged over about 0.1 eV.", "A label such as La1 counts that element's sites, in the structure's order.", "The formation energy is relative to double hcp La, ferromagnetic fcc Ni and fcc Ag.", "Our list of phases has no other structure of this formula, so none was compared."], "caution": "Some of these results are doubtful; see the notes after them.", "structure": {"cell": {"a": 8.063, "c": 13.531}, "sites": [["La", "4c", 0, 0, 0], ["La", "16l", 0.1589, 0.6589, 0.1367], ["Ni", "8h", 0.3805, 0.8805, 0], ["Ag", "4a", 0, 0, 0.25]], "relaxed_in": "r²SCAN", "before_relaxation": {"source": "a calculated one from the Alexandria database", "space_group": "I4/mcm", "cell": {"a": 8.029, "c": 13.739}, "sites": [["La", "4c", 0, 0, 0], ["La", "16l", 0.1594, 0.6594, 0.1365], ["Ni", "8h", 0.3769, 0.8769, 0], ["Ag", "4a", 0, 0, 0.25]]}}, "values": {"formation_energy_eV_per_atom": -0.202, "energy_above_hull_meV_per_atom": 27, "cohesive_energy_eV_per_atom": 4.18, "band_gap_eV": 0.0, "states_at_fermi_level_per_eV_per_atom": 0.93, "unenhanced_sommerfeld_coefficient_mJ_per_K2_per_mol_of_atoms": 2.2, "density_g_per_cm3": 6.94, "volume_Å3_per_atom": 27.49, "magnetic_order": "ferromagnetic", "kind_of_order_is_decided_in_this_method": true, "net_moment_μB_per_formula_unit": 1.44, "dimensions_of_bonding": 3, "is_polar": false, "nearest_neighbours_Å": {"Ni–Ni": 2.72, "La–Ni": 2.93, "La–Ag": 3.38}, "neighbours": {"La1": "4 Ni at 3.22 Å, 2 Ag at 3.38 Å and 8 La at 3.55 Å", "La2": "3 Ni (2 at 2.93 and 1 at 3.13 Å), 2 Ag at 3.40 Å and 7 La at 3.55 to 4.00 Å", "Ni": "1 Ni at 2.72 Å and 8 La (4 at 2.93, 2 at 3.13 and 2 at 3.22 Å)", "Ag": "10 La (2 at 3.38 and 8 at 3.40 Å)"}, "lowest_mixture_of_other_formulas": [{"formula": "La12Ni6Ag", "space_group": "Im-3", "share_of_atoms": 0.528, "formation_energy_eV_per_atom": -0.23, "structure_is_from": "Alexandria"}, {"formula": "La7Ni3", "space_group": "P6_3mc", "share_of_atoms": 0.278, "formation_energy_eV_per_atom": -0.2, "structure_is_from": "the Materials Project"}, {"formula": "LaAg", "space_group": "Pnma", "share_of_atoms": 0.194, "formation_energy_eV_per_atom": -0.268, "structure_is_by_analogy": true}], "energy_above_that_mixture_meV_per_atom": 27}, "notes_on_the_results": {"notes": ["DFT often gives a metal weak moments that the real one lacks, so this one's may not be real."]}, "run_times": {"relaxation_and_ground_state": ["The learned potential PET-OMat, first guess at the structure, which DFT may not use (16 atoms): 8 s on 4 vCPUs (Intel Xeon).", "r²SCAN single point, 7 runs (16 atoms): from 18 s (75 k-points, light settings) to 65 s (75 k-points, spin-polarised, light settings) on 4 vCPUs (Intel Xeon), summing to 5.3 min.", "r²SCAN single point, 4 runs (16 atoms, spin-polarised): from 28 s to 96 s (both of those: 75 k-points, light settings) on 16 vCPUs, summing to 3.0 min.", "r²SCAN relaxation (16 atoms, 5×5×5 k-mesh, spin-polarised, 5 steps): 27 s on 16 vCPUs (AMD EPYC).", "r²SCAN single point with band energies (16 atoms, 200 k-points, bands at 59 k-points, spin-polarised): 64 s on 16 vCPUs (Intel Xeon).", "Together these used 95 vCPU-minutes."]}}